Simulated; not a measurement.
{"what": "One Xe atom of 14.3 eV hits bare Pt(111), at 45° from the normal, as an ion from a plasma would", "aimed_at": "point 11 of an evenly scattered sequence, travelling at 17° from the x axis", "series": "Other records change one of the energy, the projectile, the angle, the aim and the surface.", "method": "Born–Oppenheimer dynamics on r²SCAN forces from plane-wave PAW DFT in VASP, at a cutoff of 400 eV, with the PAW files Pt and Xe_GW, the Γ point, Gaussian smearing of 0.2 eV and no dipole correction. Our script moved the atoms by velocity Verlet, with a varying time step. The slab was relaxed in r²SCAN, to forces of 0.02 eV/Å, and starts at rest, with no thermal or zero-point motion. The Xe arrives as a neutral atom with 14.3 eV far from the surface, and stands for an ion that has been neutralised on its way in. The atoms at the slab's back are on weak springs, with friction and a mass of at least 16 daltons, so that they take up the shock as a deep solid would. Atoms over 5.5 Å to the side of the first contact have a weaker friction, which takes up what would have spread sideways, unless the projectile has touched them or they're off their sites. Spin-polarised states are tried as atoms come loose, but only for H and for those with two or more unpaired electrons when free, and not always for fast ones, which can be taken out from 1 Å beyond a bond's length. If a trial's state is lower, and the atom or group that gains the moment is loose, that gets the difference back as motion, having been pulled back by too high a state. Otherwise the difference is lost. Whatever comes clear of the slab is taken out of the cell, and its energy is corrected for the rest of its way by calculating it and the slab apart. The run ends 60 fs after the last atom had 1 eV or was on its way out, or at a limit of time or steps. It goes on for up to 510 fs after the hardest collision while a halogen, or a projectile heavier than He, is driven in and most of the energy is potential, since it may then rebound. If a bond has changed, an atom other than H is over 2 Å from its place, or the slab has gained or lost an atom, it's then relaxed with its back held, which is a sudden quench.", "surface": "The slab was cut from the bulk crystal, with 5 atomic layers. The lowest 2 are held at the bulk's places. For this impact it was repeated sideways, to 2.33 times the area. The cell is Pt₁₄₀, over 187 Å², and 9.0 Å thick. Here only 28 atoms count as its back, and the rest are free.", "known_errors": "This is one trajectory, and no yield or mean. The first collision changes smoothly with the aim and the energy, but what leaves and what damage stays can change wholly with a shift of a few tenths of an Å, as a real surface's vibrations would bring. The surface is undamaged, where one under a plasma is soon disordered. The electrons stay in their ground state, so an ion's neutralisation energy and any heating of the electrons are left out. The usual cells' sizes and frictions were tested with the learned potential NEP89 and a ZBL repulsion, on 780 impacts of Ar at 25 to 75 eV on 13 surfaces, against cells of about 800 to 1,500 atoms, which for the amorphous ones were wider but no deeper. The projectile's fate was the same in 97%, and the energy that it kept differed by a mean 0.4% of the impact's. Where either cell lost an atom off its top, both lost as many in about 70%. The counts of broken bonds differed by 28% of their mean. In r²SCAN this method passed our check against measured scattering and trapping of noble gases on Pt and W, which doesn't test damage or sputtering. For Xe of 4 to 14 eV on Pt(111), the 89 of 96 trajectories that left at the measured angles lost a mean 47% of their energy, against 53% measured at 800 K (Rettner, Barker and Bethune, Phys. Rev. Lett. 67, 2183 (1991), read off a later replot). Their mean error was 11% of the loss, and 34% of its larger changes, of which 94% had the right sign. That met the mark that we had set beforehand. Of He atoms of 8, 15 and 25 eV on W(100), in a narrower cell of 64 atoms with the c(2×2) reconstruction, 0 of 32, 4 of 32, 9 of 32 weren't reflected, which a thin slab and a short run overstate, against 1%, 6%, 20% measured (van Gorkum and Kornelsen, Radiat. Eff. 52, 25 (1980)). That met the mark that we had set beforehand.", "depths": "Depths count down from the host's top, which is the highest atom of its own elements in the slab at rest, outside any loose molecule, and are negative above that. Bonds are judged by distance.", "first_atoms_near_the_line_of_flight_in_r²SCAN": [{"atom": "Pt", "depth_Å": 0.0, "off_the_line_by_Å": 1.17, "bonded_to": "9 Pt", "its_shortest_bond_Å": 2.77, "Bader_charge_e": -0.05}, {"atom": "Pt", "depth_Å": 0.0, "off_the_line_by_Å": 1.94, "bonded_to": "9 Pt", "its_shortest_bond_Å": 2.77, "Bader_charge_e": -0.05}, {"atom": "Pt", "depth_Å": 0.0, "off_the_line_by_Å": 1.02, "bonded_to": "9 Pt", "its_shortest_bond_Å": 2.77, "Bader_charge_e": -0.05}, {"atom": "Pt", "depth_Å": 2.33, "off_the_line_by_Å": 1.9, "bonded_to": "12 Pt", "its_shortest_bond_Å": 2.77, "Bader_charge_e": 0.04}], "outcome_in_r²SCAN": "The Xe is reflected, and keeps 7.40 eV (51.7% of its energy). Nothing else leaves within 338 fs. No bond is left broken or new.", "the_trajectory_in_r²SCAN": {"fs": 338, "steps": 89, "the_projectile's_greatest_depth_Å": -1.67, "its_closest_approaches_Å": {"Pt": 2.0}, "what_came_clear": [{"what": "Xe", "through": "the top", "clear_after_fs": 279, "kinetic_energy_far_away_eV": 7.4, "degrees_from_the_normal": 59, "turned_by_degrees": 78, "cost_of_the_rest_of_its_way_when_taken_out_eV": 0.09}], "greatest_kinetic_energy_of_one_of_the_slab's_atoms_eV": {"Pt": {"in_the_trajectory": 4.44, "from_a_head-on_collision_of_two_free_atoms": 13.75}}, "where_the_energy_is_at_the_end_eV": {"the_motion_of_all_that_left": 7.4, "the_motion_of_all_that_stayed": 2.88, "potential_energy": 2.17, "taken_up_by_friction": 1.77, "lost_by_the_total's_error": 0.08}, "some_steps": {"columns": ["fs", "the projectile's depth, Å", "its kinetic energy, eV", "its nearest atom, Å", "the slab's kinetic energy, eV", "the potential energy, eV"], "rows": [[1.3, -4.23, 14.37, "Pt 4.45", 0.0, -0.07], [16.5, -3.73, 14.4, "Pt 3.98", 0.0, -0.11], [30.6, -3.27, 14.4, "Pt 3.51", 0.0, -0.1], [44.8, -2.81, 14.22, "Pt 3.11", 0.0, 0.07], [59.1, -2.35, 13.65, "Pt 2.70", 0.01, 0.63], [74.0, -1.92, 11.13, "Pt 2.18", 0.15, 2.98], [84.3, -1.72, 7.05, "Pt 2.00", 1.32, 5.95], [92.6, -1.67, 5.87, "Pt 2.07", 3.5, 4.89], [134.2, -2.08, 7.28, "Pt 2.65", 3.09, 3.9], [173.5, -2.73, 7.55, "Pt 3.10", 2.57, 4.08], [232.0, -3.75, 7.54, "Pt 3.92", 2.06, 4.22], [271.1, -4.43, 7.49, "Pt 4.67", 2.24, 3.58], [314.0, null, null, null, 2.44, 2.95]]}}, "the_hardest_collision": {"about": "The step with the greatest force on the projectile, before anything had left. Its potential energy counts from the slab at rest and the projectile far away, and is a single point in each method on r²SCAN's structures. ", "fs": 84.3, "depth_Å": -1.72, "nearest_atom": "Pt", "distance_Å": 2.0, "r²SCAN_force_eV_per_Å": 23.0, "the_projectile's_kinetic_energy_eV": 7.05, "potential_energy_eV": {"r²SCAN": 5.95, "r²SCAN+rVV10": 5.61, "PBEsol": 5.29, "RPBE": 6.87}, "the_methods'_spread": "1.58 eV, which is 11% of the impact's energy"}, "starting_structure": {"about": "36 atoms at and beneath the first contact, relaxed in r²SCAN. All places are in Cartesian Å, with x and y from the aim, and z from the host's top. The line of flight crosses x = y = 0 at z = 2.00.", "cell": [[14.422, 2.776, 0.0], [-9.615, 11.102, 0.0], [0.0, 0.0, 23.0]], "atoms": ["Pt -1.48 0.89 0.00", "Pt -1.49 -1.89 0.00", "Pt -3.89 -0.50 0.00", "Pt 0.92 -3.28 0.00", "Pt -3.89 2.27 0.00", "Pt 3.32 0.89 0.00", "Pt 0.92 5.05 0.00", "Pt 3.32 3.66 0.00", "Pt 0.92 -0.50 0.00", "Pt 0.92 2.28 0.00", "Pt -1.49 3.66 0.00", "Pt -3.89 -3.28 0.00", "Pt -1.49 -4.66 0.00", "Pt 3.32 -1.89 0.00", "Pt -6.29 0.89 0.00", "Pt -6.29 -1.89 0.00", "Pt -2.29 -0.50 -2.33", "Pt 0.12 0.89 -2.33", "Pt 0.12 -1.88 -2.33", "Pt -2.29 2.28 -2.33", "Pt -2.29 -3.27 -2.33", "Pt 2.52 -0.50 -2.33", "Pt -4.69 0.89 -2.33", "Pt 0.12 3.67 -2.33", "Pt -4.69 -1.89 -2.33", "Pt 2.52 2.28 -2.33", "Pt 0.12 -4.66 -2.33", "Pt 2.52 -3.27 -2.33", "Pt -4.69 3.67 -2.33", "Pt -0.69 -0.50 -4.62", "Pt -3.09 0.89 -4.62", "Pt -0.68 2.28 -4.62", "Pt -3.09 -1.88 -4.62", "Pt 1.72 0.89 -4.62", "Pt -0.68 -3.27 -4.62", "Pt 1.72 -1.88 -4.62"]}, "run_times": ["r²SCAN relaxation in VASP (140 atoms): 4,048 s on 32 vCPUs (AMD EPYC).", "single points of a free atom or molecule in VASP, in several spin states (r²SCAN) (1 atoms): 139 s on 16 vCPUs (AMD EPYC).", "a leg of a r²SCAN trajectory in VASP, 2 runs (141 atoms): 3,592 to 12,242 s each on 32 vCPUs (AMD EPYC, Intel Xeon).", "single points in VASP (r²SCAN, r²SCAN+rVV10, PBEsol, RPBE), 2 runs (140 to 141 atoms): 1,139 to 1,230 s each on 32 vCPUs (AMD EPYC, Intel Xeon).", "single points of a free atom or molecule in VASP, in several spin states (r²SCAN, r²SCAN+rVV10, PBEsol, RPBE) (1 atoms): 111 s on 16 vCPUs (AMD EPYC).", "r²SCAN single point in VASP, with Bader's charges by critic2 (140 atoms): 1,088 s on 32 vCPUs (Intel Xeon)."]}